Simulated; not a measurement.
{"formula": "Rh6Ga2B", "space_group": "Fm-3m", "property": "relaxed structure and formation energy", "method": {"name": "r²SCAN", "program": "dft", "known_error": "On alloys and other crystals with few anions or none in our tests, it missed measured formation enthalpies by 0.05 eV per atom and volumes by 1.5% on average. Its competing phases and elements may have used any of our builds. Put on one zero, their energies agreed within 0.13 meV per atom in nine of ten, but about one magnetic run in fifty ended in another state."}, "notes": ["A learned potential took the relaxation's first steps, and DFT finished it. No distortion of lower symmetry was looked for, except any that an order of spins or orbitals brings, so the crystal may be unstable against one.", "The hull is built from a list of measured and predicted phases of these elements, in the same method. Most of those were relaxed by a learned potential and then loosely by DFT, which in a few left the potential's cell as it was.", "In our tests the cohesive energies of 22 transition metals missed by 0.4 eV per atom on average, and a compound carries its elements' errors in proportion.", "The states at the Fermi level are averaged over about 0.1 eV.", "Our list of phases has no other structure of this formula, so none was compared."], "structure": {"cell": {"a": 7.825}, "sites": [["Rh", "24e", 0.2579, 0, 0], ["Ga", "8c", 0.25, 0.25, 0.25], ["B", "4a", 0, 0, 0]], "relaxed_in": "r²SCAN", "before_relaxation": {"source": "a calculated one from the Alexandria database", "space_group": "Fm-3m", "cell": {"a": 7.907}, "sites": [["Rh", "24e", 0.2579, 0, 0], ["Ga", "8c", 0.25, 0.25, 0.25], ["B", "4a", 0, 0, 0]]}}, "values": {"formation_energy_eV_per_atom": -0.38, "energy_above_hull_meV_per_atom": 49, "cohesive_energy_eV_per_atom": 5.33, "band_gap_eV": 0.0, "states_at_fermi_level_per_eV_per_atom": 0.66, "unenhanced_sommerfeld_coefficient_mJ_per_K2_per_mol_of_atoms": 1.55, "density_g_per_cm3": 10.64, "volume_Å3_per_atom": 13.31, "magnetic_order": "none", "dimensions_of_bonding": 3, "is_polar": false, "nearest_neighbours_Å": {"Rh–B": 2.02, "Rh–Ga": 2.77}, "neighbours": {"Rh": "1 B at 2.02 Å, 8 Rh (4 at 2.68 and 4 at 2.85 Å) and 4 Ga at 2.77 Å", "Ga": "12 Rh at 2.77 Å [cuboctahedron]", "B": "6 Rh at 2.02 Å [BRh₆ octahedron]"}, "shortest_distances_of_other_pairs_Å": {"Ga–Ga": 3.91}, "lowest_mixture_of_other_formulas": [{"formula": "Rh2Ga", "space_group": "Pnma", "share_of_atoms": 0.667, "formation_energy_eV_per_atom": -0.487, "structure_is_from": "Alexandria"}, {"formula": "Rh2B", "space_group": "P2_1/m", "share_of_atoms": 0.333, "formation_energy_eV_per_atom": -0.316, "structure_is_from": "our own calculations"}], "energy_above_that_mixture_meV_per_atom": 49}, "notes_on_the_results": {"notes": ["The formation energy is relative to fcc Rh, α-Ga and α-rhombohedral B.", "No lower state came from starting with parallel spins. The first, coarse run had moments, which died in the relaxation."]}, "run_times": {"relaxation_and_ground_state": ["The learned potential PET-MAD, first guess at the structure, which DFT may not use (9 atoms): 13 s on 4 vCPUs (AMD EPYC).", "r²SCAN single point, 5 runs (9 atoms): from 5 s (7×7×7 k-mesh, light settings) to 9 s (7×7×7 k-mesh, spin-polarised, light settings) on 4 vCPUs (AMD EPYC), summing to 36 s.", "r²SCAN relaxation, 2 runs (9 atoms, 7×7×7 k-mesh, spin-polarised, 5 steps): 8 to 10 s each on 16 vCPUs (AMD EPYC).", "r²SCAN single point with band energies (9 atoms, 7×7×7 k-mesh, bands at 72 k-points): 11 s on 4 vCPUs (AMD EPYC).", "Together these used 8.8 vCPU-minutes."]}}